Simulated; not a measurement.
{"formula": "Ba3Co2RuO9", "space_group": "Cm", "property": "surface energy and band edges", "of": {"face": "(0 0 1)", "terminations": ["Ba, with 3 O at 0.20 Å and Ru at 1.18 Å beneath it as cut", "Co, with 3 O at 1.24 Å beneath it as cut"]}, "method": {"name": "r²SCAN+U (U = 2.3 eV on Co) on a slab", "program": "dft"}, "notes": ["The cut breaks 21.4 Ba–O (2.80 to 3.03 Å) and 10.7 Co–O (1.96 to 1.97 Å) bonds per nm², for the two new faces together.", "The slab's two sides differ, so its energy and stress are their means, and any pair of numbers is in the order of the terminations.", "With a U, the d or f electrons at a face may have several states, and no other was sought.", "The slab is bare and stoichiometric. A learned potential (PET-OMat) chose its cut.", "The remaining notes are on the crystal's structure and ground state.", "r²SCAN+U can choose the wrong magnetic order, or give one to a crystal that really has none.", "With a U, an order of the d orbitals can distort a crystal far more than it really does."], "caution": "Some of these results are doubtful; see the notes after them.", "structure": {"cell": {"a": 9.864, "b": 5.681, "c": 7.787, "beta": 114.71}, "sites": [["Ba", "2a", 0, 0, 0], ["Ba", "2a", 0.2104, 0, 0.6295], ["Ba", "2a", 0.4349, 0, 0.2996], ["Co", "2a", 0.7212, 0, 0.1603], ["Co", "2a", 0.8366, 0, 0.5038], ["Ru", "2a", 0.5985, 0, 0.7969], ["O", "2a", 0.5134, 0, 0.9864], ["O", "2a", 0.7202, 0, 0.6573], ["O", "2a", 0.9253, 0, 0.3304], ["O", "4b", 0.2055, 0.2819, 0.3276], ["O", "4b", 0.2375, 0.279, 0.9891], ["O", "4b", 0.4702, 0.2518, 0.6581]], "relaxed_in": "r²SCAN+U (U = 2.3 eV on Co)", "starting_structure": "a guess, made by putting other elements into another crystal's structure, and relaxing or resizing it with learned potentials", "slab": {"atoms": 90, "thickness_A": 21.2, "surface_cell": {"a": 5.69, "b": 9.85, "gamma": 90.1}}}, "values": {"mean_surface_energy_J_per_m2": null, "ionisation_energy_eV": null, "electron_affinity_eV": null}, "ground_state": {"method": "r²SCAN+U", "program": "dft", "energy_above_hull_meV_per_atom": 10, "magnetic_order": "antiferromagnetic"}, "notes_on_the_results": {"notes": ["As cut, the slab has an electric field inside, from a polar cut or from charge that passes between its sides, and it wasn't relaxed. Another termination of this face needn't have one. Such a field tilts a slab's levels, and makes its energy depend on its thickness. So its figures are unreliable, and none is given as a value.", "The remaining notes are on the crystal's structure and ground state.", "The crystal's structure is within 0.1 Å of space group R3m.", "The crystal's relaxation began in space group R3m with 15 atoms in the primitive cell, and didn't keep that symmetry.", "Against the structure on which the magnetic orders were first compared, the lowest one's relaxation shifts atoms by up to 0.06 Å.", "The crystal has moments on Ru, which has no U, and in our tests on such compounds the gap in r²SCAN+U was typically a third of HSE06's.", "The ground state leaves out spin–orbit coupling, which is strong on Ru, and can change or remove the moments, and with them the order and any gap."], "on_the_method": {"known_error": "None applies, since it gives no value."}}, "run_times": {"this_property": ["The learned potential PET-OMat, first guess at the structure, which DFT may not use (30 atoms): 12 s on 4 vCPUs (AMD EPYC).", "The learned potential PET-OMat, screening and relaxations of candidate slabs, 5 runs: from 70 s (at most 96 atoms, 1 face) to 4.5 min (at most 96 atoms, 9 faces) on 16 vCPUs, summing to 13 min.", "r²SCAN+U single point, 7 runs (spin-polarised): from 25 s (30 atoms, 36 k-points) to 32 min (150 atoms, 6 k-points, cell with vacuum) on 16 vCPUs (AMD EPYC), summing to 51 min.", "r²SCAN+U single point, 3 runs (150 atoms, spin-polarised, cell with vacuum): from 11 min (6 k-points) to 75 min (35 k-points) on 32 vCPUs (AMD EPYC), summing to 2.5 h.", "r²SCAN+U single point, with its SCF unconverged, 3 runs (90 atoms, 12 k-points, spin-polarised, cell with vacuum): 73 min to 2.0 h each on 16 vCPUs (AMD EPYC), summing to 4.9 h.", "r²SCAN+U single point, unfinished (90 atoms, 12 k-points, spin-polarised, cell with vacuum): 5.0 h on 32 vCPUs (AMD EPYC).", "r²SCAN+U single point, out of memory (90 atoms, 12 k-points, spin-polarised, cell with vacuum): 10 s on 32 vCPUs (AMD EPYC).", "r²SCAN+U single point with band energies (30 atoms, 24 k-points, bands at 1 k-point, spin-polarised): 24 s on 16 vCPUs (AMD EPYC).", "HSE06 single point with band energies (30 atoms, 24 k-points, bands at 4 k-points, spin-polarised): 4.0 min on 16 vCPUs (AMD EPYC).", "Together these used 337 vCPU-hours.", "These runs were for 5 cuts of its faces together."]}}